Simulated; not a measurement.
{"formula": "Sr(PF6)2", "space_group": "P-4m2", "property": "band gap", "method": {"name": "HSE06, without phonons or spin–orbit coupling, but for the values that name the coupling", "program": "dft"}, "values": {"band_gap_eV": 10.21, "gap_type": "indirect, but nearly direct", "valence_top_at": "M", "conduction_bottom_at": "Γ", "least_direct_gap_eV": 10.23, "least_direct_gap_at": "Γ", "band_gap_with_spin_orbit_eV": 10.21}, "structure": {"cell": {"a": 5.287, "c": 7.304}, "sites": [["Sr", "1a", 0, 0, 0], ["P", "2g", 0, 0.5, 0.2646], ["F", "2g", 0, 0.5, 0.0315], ["F", "2g", 0, 0.5, 0.4773], ["F", "8l", 0.2143, 0.2824, 0.2514]], "relaxed_in": "r²SCAN+rVV10", "starting_structure": "a calculated one, made by putting other elements into a structure from the Materials Project or the Crystallography Open Database and relaxing it with the learned potential PET-OMat"}, "ground_state": {"method": "r²SCAN+rVV10", "program": "dft", "energy_above_hull_meV_per_atom": 3, "band_gap_eV": 8.64, "magnetic_order": "none"}, "notes_on_the_results": {"notes": ["Spin–orbit coupling doesn't change the gap in r²SCAN on this structure, and so is taken not to change HSE06's."], "on_the_method": {"known_error": "In our tests on 19 halides to which it gave over 6 eV, HSE06 was 2 eV narrower than the measured gap on average."}}, "run_times": {"this_property": ["HSE06 single point (15 atoms, 32 k-points): 13 s on 16 vCPUs (AMD EPYC).", "r²SCAN single point, 2 runs (15 atoms): 10 s (54 k-points) and 15 s (245 k-points) on 4 vCPUs (AMD EPYC).", "r²SCAN single point with band energies, 2 runs (15 atoms, 54 k-points): 9 s (bands at 6 k-points) and 18 s (bands at 40 k-points) on 4 vCPUs (AMD EPYC).", "r²SCAN+SOC single point with band energies (15 atoms, 54 k-points, with a search for the band edges over many further k-points): 29 s on 16 vCPUs (AMD EPYC).", "Together these used 15 vCPU-minutes.", "Of these, the runs added for a study of the band edges with spin–orbit coupling (methods run: r²SCAN, r²SCAN+SOC) used 11 vCPU-minutes.", "A calculation may also rest on runs that weren't added for it."]}}